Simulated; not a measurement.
{"material": "amorphous SiO₂/largely crystalline HfO₂ with an oxide layer of 75% Ge and 25% B", "family": "dipole layers between amorphous silica and largely crystalline hafnia", "design": {"dopant": "Ge", "codopant": "B", "share": 25}, "added_cations_1e14_per_cm2": {"B": 1.81, "Ge": 5.44}, "method": "Learned potentials made this structure. NEP89 quenched the two films, and PET-MAD relaxed them, and then, with every mass set to 25 u, melted the middle of the stack at 5000 K, held it at 3200 K for 4.5 ps, cooled it to 1400 K in 9 ps and then to 100 K, and relaxed it. r²SCAN at 500 eV (PAW, Γ point, dipole correction) then relaxed it for up to 12 steps, towards 0.12 eV/Å. Atoms tagged 0 stayed where the potentials put them, and those tagged 2 moved as one body. The undoped stacks' and crystalline oxides' values were calculated beforehand in the DFT code, with the same PAW files. A threshold shift is the vacuum step of a blank, which is the same stack with a layer of HfO₂, less this stack's.", "check_against_measurements": "This method missed its check: for six elements, differences between mean shifts were 0.32 V off, where 0.25 was allowed and predicting no change gives 0.44. That supports a large change's direction, and not its size. The other quantities are unchecked. No measured shift was compared for B. No measured shift was compared for Ge.", "limits": "There is no silicon channel, gate metal or fixed charge, and the layer was put at the interface by hand. The potentials have no explicit long-range electrostatics. PET-MAD's energies favour large dipoles more than r²SCAN's do, so it probably exaggerates differences between layers. The slab's free faces can set its gap. The melt's height is fixed by an assumed volume for each oxide, which the added thickness mostly repeats.", "note": "This is one small glass. Its step scatters from glass to glass by 0.6 to 1.2 V, depending on the layer, so only the mean of many is a prediction. A state's shares are as the DFT code divides it among the atoms, and another division would give other shares.", "zero_of_the_shifts": "The blank only adds HfO₂ to HfO₂, which should shift nothing, yet its vacuum step lies 0.26 ± 0.05 V from that of the stack with no layer, for an unknown cause. So the zero of these shifts is unsure by about that much, and those from the blank were mostly more negative than the measured ones. This layer's mean shift is negative from the blank and positive from the stack with no layer, so the calculation doesn't show which way it moves a threshold.", "threshold_shift_of_all_cells_V": {"mean": -0.161, "standard_error": 0.087, "cells": 124, "mean_from_the_stack_with_no_layer": 0.099}, "r2SCAN": {"vacuum_step_hafnia_less_silica_eV": -1.336, "slab_gap_eV": 4.323, "highest_filled_state_shares": {"O": 0.96, "Si": 0.0, "Hf": 0.04, "Ge": 0.0, "B": 0.0}, "lowest_empty_state_shares": {"O": 0.45, "Si": 0.0, "Hf": 0.52, "Ge": 0.03, "B": 0.0}, "threshold_shift_V": -0.591, "largest_force_left_eV_per_angstrom": 0.12, "dopants": {"B": {"effective_coordination_number": 2.99, "oxygen_bond_angstrom": 1.364, "share_of_its_oxygens_on_Si": 0.0, "share_of_its_oxygens_on_Hf": 1.0}, "Ge": {"effective_coordination_number": 3.97, "oxygen_bond_angstrom": 1.733, "share_of_its_oxygens_on_Si": 0.18, "share_of_its_oxygens_on_Hf": 0.53}}, "Si_O_Si_bridges": 45, "oxygens_on_one_Si": 6, "O_O_bonds": 0}, "structure_from_the_learned_potentials": {"cell_angstrom": [10.5, 10.5, 29.0], "elements": "O O O O Si O O Si Si Si O O Si O O O O Si Si O O O O O Si Si O Si O O O O O Si Si Si O Si Si Si Si O O O O O O Si O O O O O O O O O O Si Si Si O O Si O O Si O O O Si O O O O O Hf O O Hf O O O O Hf O O O O O O O Hf O Hf O Hf O O Hf O O Hf Hf Hf Hf O Hf Hf O O Hf O O Hf O O O O O O Hf Hf O Hf O O O O O Hf Hf Hf O O Hf O Hf O O Hf O O O O Ge O O O Ge O O O Ge O Ge O Ge O Ge B B O O O O O", "tags": "10110100000110001001000101100101011111111000110110010101111011101001000121111222212212211111221112221112111221121212212121112112121222221221122211111111111111111111111", "positions_angstrom": [[1.496, 5.876, 10.842], [8.428, 9.501, 7.451], [1.282, 2.389, 9.625], [1.719, 5.639, 13.525], [6.46, 1.243, 5.974], [8.272, 6.69, 11.606], [7.334, 5.438, 5.691], [0.918, 10.482, 6.488], [5.293, 10.36, 8.219], [8.407, 6.592, 6.15], [3.147, 2.494, 6.057], [6.606, 4.698, 16.6], [7.378, 7.971, 11.22], [2.041, 4.934, 6.028], [6.105, 4.55, 7.941], [6.341, 0.931, 7.567], [4.836, 10.153, 9.796], [0.314, 2.493, 8.301], [7.405, 8.448, 8.146], [2.144, 9.896, 9.864], [0.814, 1.424, 7.211], [8.409, 8.034, 5.319], [5.873, 8.886, 7.758], [4.686, 5.331, 10.117], [0.693, 5.272, 6.895], [3.543, 9.379, 10.491], [8.919, 4.54, 16.855], [3.574, 0.929, 6.103], [9.287, 2.164, 8.694], [5.495, 2.882, 9.821], [3.861, 0.274, 7.578], [3.446, 9.621, 12.102], [2.281, 0.068, 5.59], [0.696, 9.458, 9.299], [3.156, 6.305, 13.993], [1.097, 5.013, 12.178], [7.76, 4.145, 10.776], [0.573, 6.421, 9.614], [9.145, 1.319, 10.088], [8.872, 5.285, 11.097], [2.608, 0.172, 13.03], [7.872, 6.982, 7.642], [10.147, 10.115, 5.54], [5.003, 0.852, 5.304], [5.878, 7.448, 11.369], [0.294, 7.993, 9.835], [0.218, 3.897, 7.56], [6.776, 2.845, 10.835], [1.583, 0.91, 12.013], [9.927, 5.966, 6.124], [1.153, 6.205, 8.123], [3.622, 7.768, 10.264], [7.592, 0.254, 5.314], [1.974, 10.16, 14.434], [3.555, 4.084, 8.068], [0.432, 2.319, 14.823], [3.948, 6.342, 12.562], [7.579, 1.447, 10.516], [1.029, 2.21, 11.25], [6.264, 4.364, 6.309], [4.502, 6.651, 11.069], [9.978, 10.436, 9.819], [9.682, 5.578, 9.72], [4.898, 4.13, 8.982], [9.905, 2.077, 11.321], [6.743, 2.852, 5.86], [3.355, 4.049, 6.442], [1.645, 3.5, 11.988], [0.94, 9.397, 7.692], [4.732, 4.597, 5.754], [8.635, 9.6, 5.842], [7.619, 8.502, 9.722], [4.615, 9.532, 21.88], [4.503, 5.808, 18.067], [10.079, 6.334, 18.785], [6.921, 4.385, 19.397], [7.809, 3.191, 18.085], [7.384, 0.786, 23.64], [2.086, 9.53, 21.674], [0.844, 2.532, 23.262], [7.384, 7.788, 23.652], [1.095, 4.743, 16.193], [7.384, 4.281, 23.646], [4.941, 4.286, 23.689], [4.66, 0.965, 18.128], [4.94, 7.78, 23.691], [4.619, 2.534, 21.875], [8.781, 7.864, 20.043], [3.437, 0.796, 19.835], [6.379, 1.831, 18.02], [1.202, 4.338, 19.346], [3.096, 9.369, 17.775], [6.089, 2.533, 23.269], [9.862, 9.532, 21.883], [4.573, 4.394, 16.587], [1.87, 6.941, 17.608], [1.865, 6.17, 19.482], [4.942, 0.785, 23.691], [7.335, 6.041, 21.691], [6.088, 9.532, 23.272], [9.314, 2.719, 19.119], [3.325, 7.709, 19.964], [1.818, 8.84, 16.004], [0.839, 6.033, 23.265], [2.218, 2.696, 19.431], [1.875, 9.662, 19.446], [1.192, 2.146, 17.613], [3.501, 7.783, 22.16], [6.083, 6.034, 23.272], [3.722, 1.323, 13.399], [8.924, 1.569, 16.73], [8.748, 7.784, 22.173], [0.693, 7.936, 19.99], [7.334, 9.534, 21.687], [5.507, 5.55, 19.891], [4.618, 6.035, 21.872], [10.196, 4.286, 23.693], [7.542, 8.51, 14.656], [2.137, 7.786, 23.638], [0.611, 9.794, 17.827], [9.864, 6.036, 21.879], [0.008, 6.227, 16.809], [7.343, 9.256, 19.485], [6.141, 2.868, 12.325], [3.504, 4.284, 22.157], [6.078, 7.419, 19.488], [2.99, 3.043, 15.574], [2.091, 2.535, 21.674], [3.643, 4.51, 20.13], [2.137, 4.28, 23.631], [4.531, 7.969, 18.189], [3.506, 0.783, 22.157], [8.752, 4.285, 22.172], [10.197, 0.784, 23.691], [9.866, 2.536, 21.879], [0.842, 9.53, 23.264], [8.196, 6.606, 16.357], [8.754, 0.784, 22.169], [2.137, 0.781, 23.628], [8.604, 0.267, 19.805], [9.963, 0.93, 18.446], [2.088, 6.039, 21.678], [10.195, 7.781, 23.696], [7.339, 2.539, 21.685], [0.958, 0.95, 19.823], [4.009, 1.712, 15.028], [8.199, 2.885, 14.341], [5.612, 7.894, 16.542], [4.01, 5.408, 15.057], [6.634, 2.314, 13.871], [5.52, 9.742, 18.792], [9.968, 4.904, 12.242], [5.428, 2.822, 15.07], [1.311, 3.056, 16.133], [7.779, 9.28, 12.09], [9.323, 1.71, 15.039], [0.174, 7.838, 15.726], [7.789, 9.906, 13.692], [4.23, 0.53, 16.225], [7.291, 8.162, 16.322], [7.828, 5.296, 16.54], [9.978, 7.431, 19.573], [8.022, 9.089, 17.585], [3.811, 2.914, 18.02], [2.882, 7.663, 14.819], [6.504, 0.572, 13.967], [9.276, 0.22, 14.123]]}, "structure_after_r2SCAN": {"cell_angstrom": [10.5, 10.5, 29.0], "elements": "O O O O Si O O Si Si Si O O Si O O O O Si Si O O O O O Si Si O Si O O O O O Si Si Si O Si Si Si Si O O O O O O Si O O O O O O O O O O Si Si Si O O Si O O Si O O O Si O O O O O Hf O O Hf O O O O Hf O O O O O O O Hf O Hf O Hf O O Hf O O Hf Hf Hf Hf O Hf Hf O O Hf O O Hf O O O O O O Hf Hf O Hf O O O O O Hf Hf Hf O O Hf O Hf O O Hf O O O O Ge O O O Ge O O O Ge O Ge O Ge O Ge B B O O O O O", "tags": "10110100000110001001000101100101011111111000110110010101111011101001000121111222212212211111221112221112111221121212212121112112121222221221122211111111111111111111111", "positions_angstrom": [[1.478, 5.804, 10.811], [8.428, 9.501, 7.451], [1.27, 2.382, 9.626], [1.695, 5.602, 13.486], [6.46, 1.243, 5.974], [8.169, 6.592, 11.579], [7.334, 5.438, 5.691], [0.918, 10.482, 6.488], [5.293, 10.36, 8.219], [8.407, 6.592, 6.15], [3.147, 2.494, 6.057], [6.682, 4.54, 16.355], [7.35, 7.917, 11.18], [2.041, 4.934, 6.028], [6.105, 4.55, 7.941], [6.341, 0.931, 7.567], [4.833, 10.142, 9.791], [0.314, 2.493, 8.301], [7.405, 8.448, 8.146], [2.148, 9.891, 9.822], [0.814, 1.424, 7.211], [8.409, 8.034, 5.319], [5.873, 8.886, 7.758], [4.722, 5.318, 10.097], [0.693, 5.272, 6.895], [3.534, 9.327, 10.421], [9.009, 4.323, 16.577], [3.574, 0.929, 6.103], [9.287, 2.164, 8.694], [5.468, 2.844, 9.779], [3.861, 0.274, 7.578], [3.385, 9.464, 12.036], [2.281, 0.068, 5.59], [0.696, 9.437, 9.291], [3.174, 6.213, 13.903], [1.069, 4.957, 12.151], [7.752, 4.067, 10.712], [0.56, 6.402, 9.608], [9.142, 1.278, 10.059], [8.837, 5.227, 11.053], [2.601, 0.057, 12.948], [7.872, 6.982, 7.642], [10.147, 10.115, 5.54], [5.003, 0.852, 5.304], [5.822, 7.495, 11.342], [0.315, 7.974, 9.85], [0.218, 3.897, 7.56], [6.765, 2.772, 10.765], [1.579, 0.846, 11.971], [9.927, 5.966, 6.124], [1.153, 6.205, 8.123], [3.618, 7.725, 10.126], [7.592, 0.254, 5.314], [1.982, 10.071, 14.362], [3.555, 4.084, 8.068], [0.519, 2.226, 14.611], [3.898, 6.302, 12.451], [7.567, 1.379, 10.45], [1.015, 2.157, 11.244], [6.264, 4.364, 6.309], [4.486, 6.65, 10.996], [9.974, 10.402, 9.79], [9.654, 5.58, 9.695], [4.898, 4.13, 8.982], [9.89, 2.016, 11.312], [6.743, 2.852, 5.86], [3.355, 4.049, 6.442], [1.614, 3.442, 12.0], [0.94, 9.397, 7.692], [4.732, 4.597, 5.754], [8.635, 9.6, 5.842], [7.635, 8.449, 9.703], [4.759, 9.294, 21.647], [4.578, 5.632, 17.859], [10.159, 6.114, 18.539], [7.008, 4.186, 19.129], [7.927, 2.992, 17.844], [7.528, 0.548, 23.406], [2.23, 9.293, 21.441], [0.988, 2.295, 23.029], [7.528, 7.55, 23.418], [1.238, 4.562, 16.08], [7.528, 4.043, 23.413], [5.085, 4.049, 23.455], [4.799, 0.774, 17.94], [5.085, 7.543, 23.458], [4.764, 2.297, 21.642], [8.909, 7.642, 19.823], [3.563, 0.582, 19.635], [6.525, 1.605, 17.808], [1.322, 4.112, 19.151], [3.207, 9.179, 17.603], [6.233, 2.295, 23.035], [10.007, 9.294, 21.65], [4.653, 4.22, 16.377], [1.924, 6.774, 17.406], [2.018, 5.936, 19.247], [5.086, 0.547, 23.458], [7.479, 5.803, 21.458], [6.232, 9.294, 23.039], [9.407, 2.506, 18.893], [3.464, 7.483, 19.74], [1.834, 8.695, 15.895], [0.983, 5.795, 23.031], [2.339, 2.472, 19.214], [1.99, 9.434, 19.256], [1.303, 1.916, 17.398], [3.645, 7.545, 21.926], [6.228, 5.796, 23.039], [3.791, 1.152, 13.255], [9.042, 1.375, 16.51], [8.892, 7.547, 21.94], [0.816, 7.684, 19.775], [7.478, 9.296, 21.454], [5.625, 5.356, 19.658], [4.762, 5.797, 21.639], [10.34, 4.049, 23.46], [7.725, 8.366, 14.499], [2.281, 7.548, 23.405], [0.698, 9.557, 17.643], [10.008, 5.798, 21.646], [0.077, 6.037, 16.581], [7.466, 9.034, 19.283], [6.137, 2.752, 12.256], [3.648, 4.046, 21.923], [6.213, 7.214, 19.255], [3.074, 2.868, 15.376], [2.235, 2.298, 21.441], [3.775, 4.283, 19.9], [2.282, 4.042, 23.398], [4.666, 7.797, 17.964], [3.65, 0.545, 21.924], [8.896, 4.047, 21.938], [10.341, 0.546, 23.458], [10.011, 2.299, 21.646], [0.987, 9.293, 23.03], [8.304, 6.409, 16.16], [8.898, 0.546, 21.935], [2.281, 0.543, 23.394], [8.731, 0.047, 19.611], [10.061, 0.715, 18.244], [2.232, 5.802, 21.445], [10.339, 7.543, 23.462], [7.484, 2.301, 21.452], [1.069, 0.725, 19.604], [4.095, 1.529, 14.878], [8.289, 2.769, 14.161], [5.751, 7.712, 16.326], [4.068, 5.264, 14.882], [6.714, 2.182, 13.762], [5.648, 9.54, 18.588], [9.94, 4.859, 12.195], [5.504, 2.65, 14.96], [1.408, 2.88, 15.951], [7.821, 9.23, 11.984], [9.429, 1.594, 14.827], [0.232, 7.66, 15.521], [7.894, 9.797, 13.589], [4.34, 0.335, 16.052], [7.433, 7.966, 16.139], [7.916, 5.098, 16.301], [10.099, 7.196, 19.348], [8.164, 8.898, 17.396], [3.931, 2.702, 17.806], [2.985, 7.566, 14.748], [6.609, 0.444, 13.92], [9.398, 0.116, 13.904]]}, "run_times": ["melt and quench of 2 cells with the learned potential PET-MAD, 64 runs (167 atoms): 2,628 to 5,734 s each on 4 vCPUs (AMD EPYC, Intel Xeon).", "r²SCAN relaxation, 127 runs (167 atoms): 89 to 947 s each on 16 vCPUs (AMD EPYC, Intel Xeon).", "HSE06 single point, 4 runs (167 atoms): 550 to 1,149 s each on 16 vCPUs (AMD EPYC, Intel Xeon)."]}